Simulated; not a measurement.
{"formula": "La3Ni8Zn3", "space_group": "Immm", "property": "plasma frequency and Fermi velocity", "method": {"name": "r²SCAN", "program": "The DFT code and BoltzTraP2 26.3.1", "known_error": "In our tests on 28 metals, its plasma frequencies missed the measured ones by 13% in the median and were mostly too high, most of all in the magnets Fe and FeSn, at 1.7 and 2.6 times the measured."}, "notes": ["BoltzTraP2 interpolated the bands from 176 irreducible k-points. The sums over the Fermi surface are at 300 K, without spin–orbit coupling. The plasma frequency is Drude's, unscreened. All electrons are taken to have one mean free path λ, which isn't calculated. Correlations that make electrons heavier are left out."], "values": {"plasma_frequency_eV": 2.7, "rms_fermi_velocity_1e5_m_per_s": 2.75, "resistivity_times_mean_free_path_1e-16_ohm_m2": 19.7, "lowest_plasma_frequency_eV": 2.14, "highest_plasma_frequency_eV": 3.36, "resistivity_times_mean_free_path_along_best_axis_1e-16_ohm_m2": 13.3, "resistivity_times_mean_free_path_along_worst_axis_1e-16_ohm_m2": 28.1}, "structure": {"cell": {"a": 4.096, "b": 9.214, "c": 12.338}, "sites": [["La", "2a", 0, 0, 0], ["La", "4i", 0, 0, 0.2929], ["Ni", "8l", 0, 0.2745, 0.1054], ["Ni", "8l", 0, 0.2922, 0.3011], ["Zn", "2d", 0.5, 0, 0.5], ["Zn", "4h", 0, 0.2248, 0.5]], "relaxed_in": "r²SCAN", "starting_structure": "a calculated one from the Alexandria database"}, "ground_state": {"method": "r²SCAN", "program": "dft", "energy_above_hull_meV_per_atom": 60, "magnetic_order": "none"}, "notes_on_the_results": {"notes": ["The plasma frequency is 3.36 eV along a, 2.45 along c and 2.14 along b, with a root mean square of 2.70. On their own k-mesh, these sums have 0.61 states per eV and atom at the Fermi level.", "The resistivity times λ is 13.3 × 10⁻¹⁶ Ω m² along a, 23.9 along c and 28.1 along b, with a harmonic mean of 19.7."]}, "run_times": {"this_property": ["r²SCAN single point with band energies, 3 runs (14 atoms, 288 k-points): from 17 s (bands at 64 k-points) to 39 s (bands at 320 k-points) on 16 vCPUs (Intel Xeon), summing to 88 s.", "BoltzTraP2, band interpolation and Boltzmann transport, 2 runs (14 atoms): 2 s (9 bands, 64 irreducible k-points) and 2 s (10 bands, 176 irreducible k-points) on 4 vCPUs (AMD EPYC).", "Together these used 24 vCPU-minutes."]}}